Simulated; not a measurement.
{"formula": "MnCu6Ge2", "space_group": "C2/m", "property": "relaxed structure and formation energy", "method": {"name": "r²SCAN", "program": "dft", "known_error": "On magnetic metals in our tests, it missed measured formation enthalpies by 0.08 eV per atom and volumes by 2% on average. Its competing phases and elements may have used any of our builds. Put on one zero, their energies agreed within 0.13 meV per atom in nine of ten, but about one magnetic run in fifty ended in another state."}, "notes": ["A learned potential took the relaxation's first steps, and DFT finished it. No distortion of lower symmetry was looked for, except any that an order of spins or orbitals brings, so the crystal may be unstable against one.", "The hull is built from a list of measured and predicted phases of these elements, in the same method. Most of those were relaxed by a learned potential and then loosely by DFT, which in a few left the potential's cell as it was.", "In our tests the cohesive energies of 22 transition metals missed by 0.4 eV per atom on average, and a compound carries its elements' errors in proportion.", "The states at the Fermi level are averaged over about 0.1 eV.", "A label such as Cu1 counts that element's sites, in the structure's order.", "The formation energy is relative to antiferromagnetic δ-Mn (lower in r²SCAN than its usual form), fcc Cu and diamond Ge.", "Our list of phases has no other structure of this formula, so none was compared.", "r²SCAN can give a metal moments that are too large, or that the real one lacks, and can choose the wrong order."], "caution": "Some of these results are doubtful; see the notes after them.", "values": {"formation_energy_eV_per_atom": 0.055, "energy_above_hull_meV_per_atom": 95, "cohesive_energy_eV_per_atom": 3.76, "band_gap_eV": 0.0, "states_at_fermi_level_per_eV_per_atom": 0.32, "unenhanced_sommerfeld_coefficient_mJ_per_K2_per_mol_of_atoms": 0.75, "density_g_per_cm3": 8.2, "volume_Å3_per_atom": 13.08, "magnetic_order": "antiferromagnetic", "kind_of_order_is_decided_in_this_method": true, "net_moment_μB_per_formula_unit": 0.0, "dimensions_of_bonding": 3, "is_polar": false, "nearest_neighbours_Å": {"Cu–Cu": 2.46, "Cu–Ge": 2.53, "Mn–Cu": 2.57}, "neighbours": {"Mn": "8 Cu (6 at 2.57 and 2 at 2.68 Å) and 4 Ge at 2.69 Å [cuboctahedron]", "Cu1": "8 Cu at 2.46 to 2.75 Å, 2 Ge at 2.56 Å and 2 Mn at 2.57 and 2.68 Å [cuboctahedron]", "Cu2": "6 Cu at 2.48 to 2.75 Å, 3 Ge (1 at 2.53, 1 at 2.55 and 1 at 2.64 Å) and 1 Mn at 2.57 Å", "Ge": "8 Cu at 2.53 to 2.64 Å and 2 Mn at 2.69 Å"}, "shortest_distances_of_other_pairs_Å": {"Ge–Ge": 3.55, "Mn–Mn": 3.9}, "lowest_mixture_of_other_formulas": [{"formula": "Cu", "share_of_atoms": 0.556}, {"formula": "MnCuGe", "space_group": "P4/nmm", "share_of_atoms": 0.333, "formation_energy_eV_per_atom": -0.119, "structure_is_from": "our own calculations"}, {"formula": "Ge", "share_of_atoms": 0.111}], "energy_above_that_mixture_meV_per_atom": 95}, "structure": {"cell": {"a": 5.483, "b": 11.95, "c": 3.904, "beta": 113.02}, "sites": [["Mn", "2a", 0, 0, 0], ["Cu", "4i", 0.3476, 0, 0.6705], ["Cu", "8j", 0.1609, 0.3397, 0.8299], ["Ge", "4h", 0, 0.1555, 0.5]], "relaxed_in": "r²SCAN", "before_relaxation": {"source": "a calculated one from the Alexandria database", "space_group": "C2/m", "cell": {"a": 6.082, "b": 11.726, "c": 3.562, "beta": 108.63}, "sites": [["Mn", "2a", 0, 0, 0], ["Cu", "4i", 0.341, 0, 0.6713], ["Cu", "8j", 0.164, 0.3439, 0.828], ["Ge", "4h", 0, 0.1576, 0.5]]}}, "notes_on_the_results": {"notes": ["In its magnetic order, a distortion strains the crystal by up to 1.5% and shifts atoms by up to 0.07 Å, which is averaged out in the structure that is given."]}, "run_times": {"relaxation_and_ground_state": ["The learned potential PET-OMat, first guess at the structure, which DFT may not use (9 atoms): 17 s on 4 vCPUs (Intel Xeon).", "r²SCAN single point, 5 runs (9 atoms, spin-polarised): from 20 s (84 k-points) to 40 s (275 k-points, light settings) on 4 vCPUs (Intel Xeon), summing to 2.6 min.", "r²SCAN single point, 30 runs (spin-polarised): from 4 s (9 atoms, 300 k-points, light settings) to 1.8 min (18 atoms, 600 k-points) on 16 vCPUs, summing to 11 min.", "r²SCAN relaxation, 9 runs (spin-polarised): from 27 s (18 atoms, 160 k-points, 7 steps) to 5.0 min (18 atoms, 600 k-points, 9 steps) on 16 vCPUs, summing to 12 min.", "r²SCAN single point with band energies, 2 runs (18 atoms, 600 k-points, bands at 260 k-points, spin-polarised): 65 s to 3.4 min each on 16 vCPUs.", "Together these used 7.5 vCPU-hours."]}}